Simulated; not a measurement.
{"formula": "Mg3Pd2Ga4", "space_group": "C2/m", "property": "plasma frequency and Fermi velocity", "method": {"name": "r²SCAN", "program": "The DFT code and BoltzTraP2 26.3.1", "known_error": "In our tests on 28 metals, its plasma frequencies missed the measured ones by 13% in the median and were mostly too high, most of all in the magnets Fe and FeSn, at 1.7 and 2.6 times the measured."}, "notes": ["BoltzTraP2 interpolated the bands from 2944 irreducible k-points. The sums over the Fermi surface are at 300 K, without spin–orbit coupling. The plasma frequency is Drude's, unscreened. All electrons are taken to have one mean free path λ, which isn't calculated. Correlations that make electrons heavier are left out."], "structure": {"cell": {"a": 9.833, "b": 4.344, "c": 8.178, "beta": 119.76}, "sites": [["Mg", "2a", 0, 0, 0], ["Mg", "4i", 0.3377, 0, 0.3285], ["Pd", "4i", 0.3894, 0, 0.7233], ["Ga", "4i", 0.0864, 0, 0.4176], ["Ga", "4i", 0.3086, 0, 0.9706]], "relaxed_in": "r²SCAN", "starting_structure": "a calculated one from the Alexandria database"}, "values": {"plasma_frequency_eV": 5.77, "rms_fermi_velocity_1e5_m_per_s": 8.17, "resistivity_times_mean_free_path_1e-16_ohm_m2": 13.1, "lowest_plasma_frequency_eV": 5.23, "highest_plasma_frequency_eV": 6.55, "resistivity_times_mean_free_path_along_best_axis_1e-16_ohm_m2": 10.9, "resistivity_times_mean_free_path_along_worst_axis_1e-16_ohm_m2": 16.0}, "ground_state": {"method": "r²SCAN", "program": "dft", "energy_above_hull_meV_per_atom": 8, "magnetic_order": "none"}, "notes_on_the_results": {"notes": ["The plasma frequency is 6.55 eV along b, 5.45 at 12° from the normal to the bc plane and 5.23 at 12° from c, with a root mean square of 5.77. On their own k-mesh, these sums have 0.32 states per eV and atom at the Fermi level.", "The resistivity times λ is 10.9 × 10⁻¹⁶ Ω m² along b, 13.4 at 16° from the normal to the bc plane and 16.0 at 16° from c, with a harmonic mean of 13.1."]}, "run_times": {"this_property": ["r²SCAN single point with band energies, 8 runs (9 atoms, 324 k-points): from 9 s (bands at 414 k-points) to 29 s (bands at 1,472 k-points) on 16 vCPUs (AMD EPYC), summing to 2.4 min.", "BoltzTraP2, band interpolation and Boltzmann transport, 4 runs (9 atoms, 5 bands): from 10 s (134 irreducible k-points) to 56 s (2,944 irreducible k-points) on 4 vCPUs (AMD EPYC), summing to 90 s.", "Together these used 44 vCPU-minutes."]}}